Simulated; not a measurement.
{"formula": "Sr5Pt2Au2", "space_group": "Cmce", "property": "relaxed structure and formation energy", "method": {"name": "r²SCAN", "program": "our DFT code", "known_error": "On alloys and other crystals with few anions or none in our tests, it missed measured formation enthalpies by 0.05 eV per atom and volumes by 1.5% on average. Its competing phases and elements may have used any of our builds. Put on one zero, their energies agreed within 0.13 meV per atom in nine of ten, but about one magnetic run in fifty ended in another state."}, "notes": ["A learned potential took the relaxation's first steps, and DFT finished it. No distortion of lower symmetry was looked for, except any that an order of spins or orbitals brings, so the crystal may be unstable against one.", "The values with spin–orbit coupling rest on a further run, with no atom moved. All the others leave it out. In our tests on six compounds, our DFT code and VASP differed by 0.01 eV per atom on average in the coupling's effect on the formation energy.", "The hull is built from a list of measured and predicted phases of these elements, in the same method. Most of those were relaxed by a learned potential and then loosely by DFT, which in a few left the potential's cell as it was.", "In our tests the cohesive energies of 22 transition metals missed by 0.4 eV per atom on average, and a compound carries its elements' errors in proportion.", "The states at the Fermi level are averaged over about 0.1 eV.", "A label such as Sr1 counts that element's sites, in the structure's order.", "The formation energy is relative to fcc Sr (ferromagnetic in r²SCAN, unlike the real metal; the moments lower that metal by about 8 meV per Sr atom), fcc Pt and fcc Au.", "Our list of phases has no other structure of this formula, so none was compared."], "values": {"formation_energy_eV_per_atom": -0.802, "energy_above_hull_meV_per_atom": 12, "cohesive_energy_eV_per_atom": 3.82, "band_gap_eV": 0.0, "states_at_fermi_level_per_eV_per_atom": 0.43, "unenhanced_sommerfeld_coefficient_mJ_per_K2_per_mol_of_atoms": 1.01, "density_g_per_cm3": 7.62, "volume_Å3_per_atom": 29.58, "magnetic_order": "none", "formation_energy_with_spin_orbit_eV_per_atom": -0.769, "band_gap_with_spin_orbit_eV": 0.0, "states_at_fermi_level_with_spin_orbit_per_eV_per_atom": 0.49, "dimensions_of_bonding": 3, "is_polar": false, "nearest_neighbours_Å": {"Pt–Pt": 2.81, "Sr–Pt": 3.19, "Sr–Au": 3.22}, "neighbours": {"Sr1": "2 Au at 3.24 Å, 4 Pt (2 at 3.24 and 2 at 3.25 Å) and 8 Sr (4 at 3.68 and 4 at 3.72 Å)", "Sr2": "3 Pt (1 at 3.19, 1 at 3.20 and 1 at 3.21 Å), 3 Au (1 at 3.22, 1 at 3.26 and 1 at 3.28 Å) and 4 Sr at 3.68 to 4.01 Å", "Pt": "1 Pt at 2.81 Å and 8 Sr at 3.19 to 3.25 Å", "Au": "7 Sr at 3.22 to 3.28 Å"}, "lowest_mixture_of_other_formulas": [{"formula": "Sr3Pt2", "space_group": "R-3", "share_of_atoms": 0.556, "formation_energy_eV_per_atom": -0.808, "structure_is_from": "the Materials Project"}, {"formula": "SrAu", "space_group": "P2_1/m", "share_of_atoms": 0.444, "formation_energy_eV_per_atom": -0.822, "structure_is_from": "the Materials Project"}], "energy_above_that_mixture_meV_per_atom": 12}, "structure": {"cell": {"a": 15.975, "b": 8.156, "c": 8.174}, "sites": [["Sr", "4a", 0, 0, 0], ["Sr", "16g", 0.1321, 0.17, 0.3334], ["Pt", "8f", 0, 0.1216, 0.6219], ["Au", "8d", 0.2027, 0, 0]], "relaxed_in": "r²SCAN", "before_relaxation": {"source": "a calculated one from the Alexandria database", "space_group": "Cmce", "cell": {"a": 16.076, "b": 8.22, "c": 8.229}, "sites": [["Sr", "4a", 0, 0, 0], ["Sr", "16g", 0.1315, 0.1699, 0.3337], ["Pt", "8f", 0, 0.1227, 0.6231], ["Au", "8d", 0.203, 0, 0]]}}, "notes_on_the_results": {"notes": ["The relaxed crystal is itself among the listed phases, one from Alexandria.", "No lower state came from starting with parallel spins."]}, "run_times": {"relaxation_and_ground_state": ["The learned potential PET-MAD, first guess at the structure, which DFT may not use (18 atoms): 13 s on 4 vCPUs (AMD EPYC).", "Our DFT code, r²SCAN single point, 5 runs (18 atoms): from 14 s (72 k-points, light settings) to 43 s (3×3×3 k-mesh, spin-polarised) on 4 vCPUs (Intel Xeon), summing to 2.6 min.", "Our DFT code, r²SCAN relaxation (18 atoms, 90 k-points, 4 steps): 21 s on 16 vCPUs (AMD EPYC).", "Our DFT code, r²SCAN single point with band energies (18 atoms, 90 k-points, bands at 100 k-points): 53 s on 16 vCPUs (Intel Xeon).", "Our DFT code, r²SCAN single point with density of states (18 atoms, 36 k-points, 288-point k-mesh for the density of states): 13 s on 16 vCPUs (AMD EPYC).", "Our DFT code, r²SCAN+SOC single point with density of states (18 atoms, 36 k-points, 288-point k-mesh for the density of states): 81 s on 16 vCPUs (Intel Xeon).", "Together these used 56 vCPU-minutes."]}}